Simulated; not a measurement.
{"formula": "Ta4GeC2As", "space_group": "P-6m2", "property": "plasma frequency and Fermi velocity", "method": {"name": "r²SCAN", "program": "The DFT code and BoltzTraP2 26.3.1", "known_error": "In our tests on 28 metals, its plasma frequencies missed the measured ones by 13% in the median and were mostly too high, most of all in the magnets Fe and FeSn, at 1.7 and 2.6 times the measured."}, "notes": ["BoltzTraP2 interpolated the bands from 176 irreducible k-points. The sums over the Fermi surface are at 300 K, without spin–orbit coupling. The plasma frequency is Drude's, unscreened. All electrons are taken to have one mean free path λ, which isn't calculated. Correlations that make electrons heavier are left out."], "structure": {"cell": {"a": 3.307, "c": 11.968}, "sites": [["Ta", "2g", 0, 0, 0.3462], ["Ta", "2h", "1/3", "2/3", 0.1576], ["Ge", "1a", 0, 0, 0], ["C", "2i", "2/3", "1/3", 0.2514], ["As", "1d", "1/3", "2/3", 0.5]], "relaxed_in": "r²SCAN", "starting_structure": "a calculated one from the Open Quantum Materials Database"}, "values": {"plasma_frequency_eV": 4.31, "rms_fermi_velocity_1e5_m_per_s": 6.6, "resistivity_times_mean_free_path_1e-16_ohm_m2": 18.9, "lowest_plasma_frequency_eV": 4.13, "highest_plasma_frequency_eV": 4.63, "resistivity_times_mean_free_path_along_best_axis_1e-16_ohm_m2": 16.2, "resistivity_times_mean_free_path_along_worst_axis_1e-16_ohm_m2": 20.7}, "ground_state": {"method": "r²SCAN", "program": "dft", "energy_above_hull_meV_per_atom": 5, "magnetic_order": "none"}, "notes_on_the_results": {"notes": ["The plasma frequency is 4.13 eV in the ab plane and 4.63 along c, with a root mean square of 4.31. On their own k-mesh, these sums have 0.23 states per eV and atom at the Fermi level.", "The resistivity times λ is 20.7 × 10⁻¹⁶ Ω m² in the ab plane and 16.2 along c, with a harmonic mean of 18.9."]}, "run_times": {"this_property": ["r²SCAN single point with band energies, 2 runs (8 atoms, 576 k-points): 21 s (bands at 72 k-points) and 30 s (bands at 176 k-points) on 4 vCPUs (AMD EPYC).", "r²SCAN single point with band energies (8 atoms, 576 k-points, bands at 320 k-points): 13 s on 16 vCPUs (AMD EPYC).", "BoltzTraP2, band interpolation and Boltzmann transport, 2 runs (8 atoms, 5 bands): 7 s (176 irreducible k-points) and 8 s (72 irreducible k-points) on 4 vCPUs (AMD EPYC).", "Together these used 7.9 vCPU-minutes."]}}